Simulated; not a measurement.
{"subject": "Diffusion of one Mo adatom on Ta(110) with Pt in a quarter of its top layer", "series": ["Adatoms on Ta(110) with Pt in a quarter of its top layer, in which the adatom changes", "Mo adatoms on Ta(110), with a solute in a quarter of its top layer, in which the solute changes"], "substrate": "The cell has Pt₄Ta₆₀ and one adatom, in 11.41 × 11.41 Å at 109°, and is 22.5 Å high. It was cut from the bcc crystal (a = 3.294 Å in r²SCAN+rVV10), with close-packed rows along x, and its lowest 32 atoms are held. The added element's arrangement is a chosen model, p(2×2), and wasn't compared with others, such as mixed, clustered or misfitted ones. The clean slab was relaxed in each semilocal method, also from one random shake, which found nothing lower by over 0.02 eV. No other reconstruction was tried, whatever the real face does.", "method": {"r²SCAN+rVV10": "Plane-wave PAW in the DFT code, with a cutoff of 570 eV (the middle of a smooth one), 3 × 3 k-points centred on Γ, Gaussian smearing of 0.15 eV extrapolated to zero, and a dipole correction. Spin is collinear, with a free moment. Each site and saddle is converged to 0.03 eV/Å on DFT's own forces, and each saddle's DFT curvature along its path is negative or nearly zero, unless a doubt says otherwise. Forces had an SCF tolerance of 1e-6 eV an atom, which is looser than the default. Each energy had the default, and the program's search for lower electronic states.", "PBEsol": "Converged in the same way at its own lattice constant (-0.4%), with a cutoff of 420 eV. Its points began at r²SCAN+rVV10's, and it had no search of its own for other sites or paths.", "RPBE": "Converged in the same way at its own lattice constant (+1.4%), with a cutoff of 420 eV. Its points began at r²SCAN+rVV10's, and it had no search of its own for other sites or paths.", "search": "The learned potential PET-MAD-S v1.6.0 and then PET-OMAD-S v1.0.0, corrected to this case's 28 r²SCAN+rVV10 points, proposed the structures. From 13 unlike places it found 2 sites and traced 5 paths between sites, and 2 exchanges with one surface atom, of which DFT followed the lowest if it came within about 0.6 eV of the hops. Every energy here is DFT's, but which sites a saddle joins, and the stability of each point in other directions, rest on that corrected potential.", "left_out": "The energies have no zero-point or thermal part, and no spin–orbit coupling. The cell is neutral, and the surface has no defects but those named."}, "known_errors": ["No measurement on a strained, capped, alloyed or partly covered metal was compared. Against 87 measured barriers on flat faces, mostly of metals, r²SCAN+rVV10's median error is 26% (0.08 eV), more often too high than too low, which misses our mark of 20%. Between cases that share an adatom or a substrate and differ by over 0.1 eV, it has the right order in 169 of 186 pairs, with a mean error of 47% of the mean difference. The measurements have errors too, and those of different laboratories sometimes differ severalfold. On the 67 that all three have, the median errors are 25% in r²SCAN+rVV10, 26% in PBEsol and 19% in RPBE.", "Against 26 measured adsorption energies of metal atoms, nearly all on metals, r²SCAN+rVV10's median error is 26% (0.53 eV; always guessing the measured median gives 15%), and it binds too strongly in 21. That misses our mark of 10%.", "A harder search from other starts, begun on another potential, was made for 24 random cases of this sort. It changed none of 31 barriers by over 0.03 eV, and 2 more had a value in only one of the searches. Rearranged structures are only met by chance, and it met one over 0.1 eV below the usual search's lowest in 1 of those cases. In one its lowest site was 1.6 eV (20%) higher.", "In 15 random cases on flat metals, two more layers with a finer k-mesh and more vacuum changed barriers by a mean of 0.01 eV (2% of their mean size) and at most 0.03 eV, and adsorption energies by a mean of 0.04 eV (1% or less of their mean size) and at most 0.14 eV. In 1 case the larger cell gave no barrier. In one more the two cells' lowest sites were unlike structures, 2.8 eV apart.", "In 11 random cases on flat metals, a wider cell changed barriers by a mean of 0.01 eV (3% of their mean size) and at most 0.07 eV, and adsorption energies by a mean of 0.04 eV (1% of their mean size) and at most 0.11 eV. In one more the two cells' lowest sites were unlike structures, 1.1 eV apart."], "meanings": "An adsorption energy is from the clean slab and the free atom, and is negative where the atom binds. A barrier for hopping is the highest saddle on the lowest route that was found from the adatom's lowest site to a copy of it, less that site's energy. A structure counts as rearranged, and not as a site, if an atom of the slab has left its place, or if the adatom lies over 2 Å below where it would touch the slab from above (by covalent radii). In an exchange the adatom takes a surface atom's place, and that atom becomes the adatom. Its barrier also counts from the lowest site.", "energies_eV": {"barrier for hopping, in the easiest direction": {"r²SCAN+rVV10": 1.477, "PBEsol": 1.431, "RPBE": 1.323}, "barrier for exchange with a surface atom": {"r²SCAN+rVV10": 1.308, "PBEsol": 1.278, "RPBE": 1.12}, "adsorption energy": {"r²SCAN+rVV10": -4.802, "PBEsol": -5.77, "RPBE": -4.56}}, "agreement_between_methods": ["The barrier for hopping spans 0.154 eV among these 3 methods, or 11% of their mean size.", "The adsorption energy spans 1.210 eV among these 3 methods, or 24% of their mean size.", "Of the easiest hop and exchange, exchange is lower in r²SCAN+rVV10, PBEsol and RPBE.", "They agree on the sign of each energy that more than one of them gives."], "rates_per_second": {"about": "At 25, 100, 250 and 400 °C, for crossing one copy of that saddle from the site that its barrier counts from, by transition-state theory with no tunnelling or recrossing. Every method takes r²SCAN+rVV10's prefactors, which treat the adatom alone, on a held slab, as a quantum harmonic oscillator. The prefactors haven't been checked against measurements, and an error of 0.1 eV in a barrier changes a rate 49-fold at 25 °C and 5.6-fold at 400 °C.", "hopping, in the easiest direction": {"prefactor": "7.6e12, 7.5e12, 7.4e12, 7.3e12 (from vibrations of 4.0, 5.0 and 5.7 THz at the site, and 3.1 and 5.0 THz across the saddle)", "r²SCAN+rVV10": "8.2e-13, 8.4e-8, 4.4e-2, 6.4e1", "PBEsol": "4.9e-12, 3.5e-7, 1.2e-1, 1.4e2", "RPBE": "3.3e-10, 1.0e-5, 1.3e0, 9.1e2", "fastest_over_slowest": "4.0e2, 1.2e2, 30, 14"}, "exchange with a surface atom": {"prefactor": "7.6e12, 7.5e12, 7.4e12, 7.3e12 (assumed to be that for hopping in the easiest direction, so these rates may be tenfold off or more)", "r²SCAN+rVV10": "5.9e-10, 1.6e-5, 1.9e0, 1.2e3", "PBEsol": "1.9e-9, 4.1e-5, 3.6e0, 2.0e3", "RPBE": "8.9e-7, 5.6e-3, 1.2e2, 3.0e4", "fastest_over_slowest": "1.5e3, 3.5e2, 65, 26"}}, "routes_in_r²SCAN+rVV10": {"barrier for hopping, in the easiest direction": "Routes of this height span the whole plane. On the corrected potential one of them has 2 moves, of 3.0 and 2.7 Å, and advances by (1.9, -5.4) Å.", "barrier for exchange with a surface atom": "On the corrected potential the Pt atom that is pushed out ends 3.4 Å from where the adatom was."}, "sites_and_saddles_in_r²SCAN+rVV10": {"lowest site": {"place": "a long bridge (the lattice's own site)", "nearest_neighbours_A": "1 Ta at 2.46, 1 Pt at 2.52, 2 Ta at 2.60", "height_over_the_clean_slab's_outermost_atom_A": 1.35, "most_displaced_atom_of_the_slab": "Ta, by 0.41 Å", "adatom's_Bader_charge_e": -0.27, "adatom's_Hirshfeld_moment_muB": 0.0, "change_in_the_work_function_eV": -0.25, "atoms_around_the_adatom_A": "Mo 0.00 0.00 0.00; Ta 1.17 1.65 -1.40; Pt -1.19 -1.68 -1.45; Ta -1.78 1.37 -1.31; Ta 1.89 -1.22 -1.31; Ta -0.01 -0.02 -3.46"}, "saddle of the hop": {"energy_over_the_lowest_site_eV": 1.477, "place": "a short bridge", "nearest_neighbours_A": "1 Ta at 2.40, 1 Ta at 2.43", "height_over_the_clean_slab's_outermost_atom_A": 1.86, "most_displaced_atom_of_the_slab": "Ta, by 0.13 Å", "adatom's_Bader_charge_e": -0.29, "adatom's_Hirshfeld_moment_muB": 1.35, "cell's_moment_muB": 1.28, "change_in_the_work_function_eV": -0.33, "adatom's_rough_share_of_the_motion_along_the_path": 0.9, "atoms_around_the_adatom_A": "Mo 0.00 0.00 0.00; Ta -0.60 1.33 -1.91; Ta 0.43 -1.48 -1.88; Ta 2.21 1.18 -1.76; Pt -2.47 -1.42 -2.01; Ta -3.43 1.26 -1.81; Pt 3.30 -1.46 -2.02"}, "saddle of the exchange": {"energy_over_the_lowest_site_eV": 1.308, "nearest_neighbours_A": "1 Ta at 2.46, 1 Pt at 2.50, 2 Ta at 2.53, 1 Ta at 2.68", "height_over_the_clean_slab's_outermost_atom_A": 0.47, "most_displaced_atom_of_the_slab": "Pt, by 1.39 Å, with its neighbours 1 Mo at 2.50, 2 Ta at 2.56, 1 Ta at 2.59, 1 Ta at 2.68 Å", "adatom's_Bader_charge_e": -0.49, "adatom's_Hirshfeld_moment_muB": 0.0, "change_in_the_work_function_eV": 0.15, "adatom's_rough_share_of_the_motion_along_the_path": 0.36, "atoms_around_the_adatom_A": "Mo 0.00 0.00 0.00; Ta -1.41 -1.99 -0.37; Pt 1.44 2.05 0.01; Ta 1.56 -1.95 -0.44; Ta -2.36 0.82 -0.44; Ta -0.28 -0.40 -2.64; Ta -1.14 2.36 -2.61; Ta 2.60 -0.29 -2.61; Ta 1.73 2.45 -2.62; Ta 3.84 1.26 -0.40; Ta -0.09 4.05 -0.40; Ta 0.67 -3.04 -2.75; Ta -3.09 -0.38 -2.75"}, "end of the exchange": {"nearest_neighbours_A": "1 Pt at 2.57, 1 Ta at 2.69, 2 Ta at 2.76, 1 Ta at 2.79, 2 Ta at 2.86, 1 Ta at 3.17, 2 Ta at 3.20", "height_over_the_clean_slab's_outermost_atom_A": -0.05, "most_displaced_atom_of_the_slab": "Pt, by 2.57 Å, with its neighbours 1 Ta at 2.52, 1 Mo at 2.57, 2 Ta at 2.79 Å", "place": "in the place of the atom that it pushed out", "adatom's_Bader_charge_e": -0.44, "adatom's_Hirshfeld_moment_muB": 0.0, "change_in_the_work_function_eV": -0.02, "atoms_around_the_adatom_A": "Mo 0.00 0.00 0.00; Pt 1.05 1.48 1.83; Ta -0.88 -1.24 -2.22; Ta -2.76 0.08 0.04; Ta 0.99 -2.57 0.04; Ta 1.02 1.45 -2.16; Ta 2.85 0.21 0.11; Ta -0.75 2.76 0.11; Ta -1.83 -2.58 0.02; Ta 1.99 -1.24 -2.18; Ta -1.83 1.46 -2.18; Ta 2.09 2.95 0.06"}, "other site 1": {"energy_over_the_lowest_site_eV": 0.472, "place": "0.2 Å from a long bridge (the lattice's own site)", "nearest_neighbours_A": "2 Ta at 2.42, 1 Pt at 2.58, 1 Ta at 2.75", "height_over_the_clean_slab's_outermost_atom_A": 1.21, "most_displaced_atom_of_the_slab": "Ta, by 0.48 Å", "adatom's_Bader_charge_e": -0.36, "adatom's_Hirshfeld_moment_muB": 0.0, "change_in_the_work_function_eV": -0.17, "atoms_around_the_adatom_A": "Mo 0.00 0.00 0.00; Ta 1.49 1.54 -1.13; Ta -0.95 -1.91 -1.13; Pt -1.80 1.28 -1.33; Ta 2.01 -1.42 -1.21; Ta 0.20 -0.14 -3.26"}}, "clean_surface": {"work_function_eV": {"r²SCAN+rVV10": 4.59, "PBEsol": 4.54, "RPBE": 4.29}, "top_layer's_d_band_centre_from_the_Fermi_level_eV": {"r²SCAN+rVV10": {"Pt": -3.11, "Ta": 1.01}}}, "free_atom": {"moment_muB": {"r²SCAN+rVV10": 6.0, "PBEsol": 6.0, "RPBE": 6.0}}, "run_times": ["r²SCAN+rVV10 relaxation of a bulk metal in the DFT code (1 atoms): 12 s on 8 vCPUs (AMD EPYC).", "r²SCAN+rVV10 relaxation of a clean slab (64 atoms): 1,449 s on 16 vCPUs (AMD EPYC).", "search for sites and paths on the learned potential PET-MAD-S v1.6.0 (65 atoms): 115 s on 8 vCPUs (Intel Xeon).", "r²SCAN+rVV10 single points that steer the search in the DFT code, 6 runs (65 atoms): 878 to 1,548 s each on 16 vCPUs (AMD EPYC, AMD EPYC 9755, Intel Xeon).", "search for sites and paths on the learned potential PET-OMAD-S v1.0.0, corrected to the DFT points so far, 5 runs (65 atoms): 133 to 269 s each on 8 vCPUs (AMD EPYC, Intel Xeon).", "r²SCAN+rVV10 points that settle a minimum, and its search for lower states, in the DFT code, 3 runs (65 atoms): 83 to 109 s each on one H100.", "r²SCAN+rVV10 points that settle a saddle, and its search for lower states, in the DFT code, 2 runs (65 atoms): 93 to 102 s each on one H100.", "r²SCAN+rVV10 single point of a clean slab, with the search for lower states, in the DFT code (64 atoms): 2,627 s on 16 vCPUs (Intel Xeon).", "r²SCAN+rVV10 states of a free atom in the DFT code (1 atoms): 34 s on 8 vCPUs (AMD EPYC).", "r²SCAN+rVV10 single points for the adatom's vibrations in the DFT code, 2 runs (65 atoms): 35 to 72 s each on one H100.", "PBEsol relaxation of a bulk metal in the DFT code (1 atoms): 8 s on 8 vCPUs (AMD EPYC).", "PBEsol relaxation of a clean slab, 2 runs (64 atoms): 42 to 543 s each on 16 vCPUs (AMD EPYC).", "PBEsol single point of a clean slab, with the search for lower states, in the DFT code (64 atoms): 622 s on 16 vCPUs (AMD EPYC).", "PBEsol states of a free atom in the DFT code (1 atoms): 10 s on 8 vCPUs (AMD EPYC).", "PBEsol points that settle a minimum, and its search for lower states, in the DFT code (65 atoms): 39 s on one H100.", "PBEsol points that settle a saddle, and its search for lower states, in the DFT code, 2 runs (65 atoms): 60 to 66 s each on one H100.", "RPBE relaxation of a bulk metal in the DFT code (1 atoms): 9 s on 8 vCPUs (AMD EPYC).", "RPBE relaxation of a clean slab, 2 runs (64 atoms): 65 to 631 s each on 16 vCPUs (AMD EPYC, Intel Xeon).", "RPBE single point of a clean slab, with the search for lower states, in the DFT code (64 atoms): 832 s on 16 vCPUs (AMD EPYC).", "RPBE states of a free atom in the DFT code (1 atoms): 9 s on 8 vCPUs (AMD EPYC).", "RPBE points that settle a minimum, and its search for lower states, in the DFT code (65 atoms): 37 s on one H100.", "RPBE points that settle a saddle, and its search for lower states, in the DFT code, 2 runs (65 atoms): 56 to 81 s each on one H100."]}